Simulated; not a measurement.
{"formula": "Ca3Al2N4", "space_group": "C2/c", "property": "point defect", "of": {"defect": "Li on Ca's site", "site": ["Ca", "4e", 0, 0.1014, 0.25]}, "method": {"name": "HSE06 supercell at one k-point, with the atoms held where r²SCAN left them after a search in PBEsol, and corrected for its size", "program": "VASP 6.6.1, with our DFT code for the band gap and the permittivities, and pydefect 0.10.1 for the correction", "known_error": "Only two deep acceptors' levels were checked, which were 0.06 and 0.13 eV deeper than measured; it binds localised holes less deeply than our study in r²SCAN, by up to 2 eV in the widest gaps."}, "notes": ["Only the nearest neighbours are listed, so longer bonds may be left out.", "The remaining notes are on the crystal's structure and ground state.", "The gap in r²SCAN is typically 20 to 30% too narrow, by our tests."], "caution": "Some of these results are doubtful; see the notes after them.", "values": {"host_band_gap_eV": 3.75, "stable_charges": null, "transition_levels": [{"charges": "+2/0", "above_valence_band_eV": null, "below_conduction_band_eV": null}, {"charges": "0/-1", "above_valence_band_eV": 0.33, "below_conduction_band_eV": 3.42}]}, "structure": {"cell": {"a": 10.553, "b": 8.23, "c": 5.495, "beta": 92.14}, "sites": [["Ca", "4e", 0, 0.1014, 0.25], ["Ca", "8f", 0.1157, 0.362, 0.546], ["Al", "8f", 0.2047, 0.1187, 0.912], ["N", "8f", 0.1221, 0.319, 0.0194], ["N", "8f", 0.1632, 0.0734, 0.5817]], "relaxed_in": "r²SCAN", "starting_structure": "a measured one from the Crystallography Open Database"}, "ground_state": {"method": "r²SCAN", "program": "our DFT code", "energy_above_hull_meV_per_atom": 0, "magnetic_order": "none"}, "notes_on_the_results": {"notes": ["Charges from +3 to −1 were calculated, in a supercell of 72 atoms whose images lie 9.9 Å apart. There, at one mean-value k-point, away from Γ, VASP relaxed 15 defect structures with PBEsol, and then, with r²SCAN, the best at each charge that the defect held. A relaxation stops, often at its first step in the second functional, once it is predicted to gain under 4 meV more in the first or 8 meV in the second, and that gain is counted. One that runs out of steps may have up to 50 meV left. The size correction (after Kumagai and Oba) uses a static permittivity of 15 to 20 by axis. Of two sites it is on the one that is lowest at a charge of −1, by 0.52 eV in PBEsol. Its other charges were started only there, and on another site its levels may differ.", "VASP then ran HSE06 on four of the defect's structures and on the perfect cell, with the atoms held. Those are the states that were stable in r²SCAN or might become so, and the hybrid hasn't tested any other charge. The valence-band top is the perfect cell's highest level, moved by r²SCAN's step from its k-point to the true top, and the gap of 3.7 eV is HSE06's by our DFT code.", "The study in r²SCAN has these doubts. The closed shell at a charge of +1 came out unstable beside a stable open one, from whose structure it wasn't started. So a lower form or spin of it may have been missed, and its energy and levels aren't settled. The hybrid ran only on its structures, so a level beside a charge of +1 isn't settled here either.", "As the Fermi level rises through the gap, the defect's charge seems to go from +2 to 0, then −1. (+2/0) isn't settled, and came out 0.22 eV above the valence-band top and 3.53 eV below the conduction-band bottom. It takes more than one electron at once (negative U), and there the charge +1 lies 0.38 eV higher. (0/−1) lies 0.33 eV above the valence-band top and 3.42 eV below the conduction-band bottom.", "Counting from the valence-band top, the study from r²SCAN's energies, in the same gap, has (+2/0) unsettled at 0.06 eV; (0/−1) at 0.52 eV. That study's energy at a charge of 0 isn't plain r²SCAN's, whose self-interaction tends to spread a carrier. The trapped hole's energy is taken from its orbital, as calculated in the same structure without that carrier. Not all of that study's levels are settled.", "At a charge of −1, it has 4 N at 2.18 to 2.50 Å, 4 Al at 2.66 to 2.87 Å and 2 Ca at 2.99 Å, where Ca had 6 N at 2.45 to 2.57 Å, 4 Al at 2.91 to 2.93 Å and 2 Ca at 2.93 Å (of which 2 N are now 2.94 Å away), and lies 0.4 Å off the site. At a charge of 0, with one unpaired electron and 72% of the atoms' spin on three N, it has 3 N at 2.13 to 2.31 Å, 4 Al at 2.54 to 2.92 Å and 2 Ca at 2.92 to 3.06 Å, where Ca had 6 N at 2.45 to 2.57 Å, 4 Al at 2.91 to 2.93 Å and 2 Ca at 2.93 Å (of which 3 N are now 2.73 to 3.00 Å away), and lies 0.5 Å off the site. At a charge of +2, with one unpaired electron and 87% of the atoms' spin on two N, it has 5 N at 2.07 to 2.41 Å, 2 Al at 2.50 to 2.54 Å and 2 Ca at 2.73 to 2.93 Å, where Ca had 6 N at 2.45 to 2.57 Å, 4 Al at 2.91 to 2.93 Å and 2 Ca at 2.93 Å (of which 2 Al are now 3.25 to 3.46 Å away and 1 N is now 3.12 Å away), and lies 0.5 Å off the site, and one N atom has moved 1.1 Å towards the defect's site.", "At a charge of +2, HSE06 leaves a force of 0.7 eV/Å, net of any in the perfect cell, on an atom, so that state might gain up to some tenths of an eV by relaxing. With self-interaction taken out, the study in r²SCAN traps a hole 0.52 eV from the valence-band top, at a charge of 0. Methods can differ by half an eV or more on such a carrier, even on one structure.", "That near the valence-band top, and at so high a charge, (+2/0) may not lie in the gap at all, given the error of the correction for the cell's size.", "HSE06 often makes so wide a gap too narrow, by a few tenths of an eV or, in the widest, by over 2 eV, so levels may lie further from one edge or both than is given, and one just inside the true gap may be missed.", "Another form of this crystal is 5 meV per atom lower, so this one may be unstable to a distortion that this supercell can't hold."]}, "run_times": {"this_property": ["Our DFT code, r²SCAN single point (18 atoms, 48 k-points): 7 s on 4 vCPUs (AMD EPYC).", "Our DFT code, HSE06 single point with band energies (18 atoms, 50 k-points, bands at 2 k-points): 86 s on 16 vCPUs (AMD EPYC).", "Our DFT code, r²SCAN single point with band energies (18 atoms, 90 k-points, bands at 4 k-points): 13 s on 4 vCPUs (AMD EPYC).", "Our DFT code, r²SCAN DFPT Γ-point phonons, permittivity and Born charges with their ground state (18 atoms, 72 k-points, further k-points of its own for the field's response): 33 s on 16 vCPUs (AMD EPYC).", "pydefect, finite-size charge corrections, 26 runs: 2 to 3 s each on 4 vCPUs, summing to 58 s.", "Its runs, timed or not, include those on the perfect crystal, and the semilocal search for the defect's structures."]}}